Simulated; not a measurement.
{"formula": "C16H10F8I2O3S", "space_group": "P-1", "property": "orbital make-up of the electronic states", "method": {"name": "r²SCAN+rVV10, with Löwdin's projections of the states", "program": "our DFT code", "known_error": "In our tests on 61 crystals, our DFT code and VASP agreed within 0.05 eV on a centre and 1 point on a share nine times in ten, but another choice of orbitals often changes a share by 10 to 60% of itself, and typically moves a centre by 0.1 eV, or by 0.3 for an early metal's d and 0.7 for a metal's p."}, "notes": ["Our DFT code projects the states on free atoms' orbitals, made orthogonal by Löwdin's method, and our own script averages over energy, so counts and shares are approximate.", "A shell's centre is the mean energy of the middle 80% of its filled states, over all its element's atoms, and its marks are the means around their 10% and 90% points. Its count includes its share of the bonds, so a formally empty shell has one too.", "Energies are from the valence-band top, and states are counted down to −12 eV. A shell may have gaps between its marks, so its centre is a mean and needn't be a level. Weight in a distant band can pull a mark far out, and the centre too.", "The shares of the highest filled and the lowest empty state are means over any states that are degenerate with them. Those within 0.3 eV can differ, since a flatter band nearby can outweigh that state.", "The rest of the states lies in shells that aren't named, such as most elements' outer s, or in no orbital, as between the atoms.", "These states are calculated without spin–orbit coupling, which would split I 5p.", "The remaining notes are on the crystal's structure and ground state.", "In a crystal of molecules, the gap in r²SCAN+rVV10 was typically 35 to 45% narrower than by G₀W₀ in our tests."], "caution": "Some of these results are doubtful; see the notes after them.", "structure": {"cell": {"a": 9.003, "b": 9.183, "c": 12.235, "alpha": 76.8, "beta": 74.63, "gamma": 80.9}, "sites": [["C", "2i", -0.0019, 0.2229, 0.2332], ["C", "2i", 0.0392, 0.1343, 0.149], ["C", "2i", 0.0635, 0.1892, 0.3275], ["C", "2i", 0.1083, 0.3487, 0.6669], ["C", "2i", 0.1442, 0.0072, 0.1667], ["C", "2i", 0.1688, 0.0633, 0.3444], ["C", "2i", 0.2068, 0.9723, 0.2625], ["C", "2i", 0.2469, 0.4125, 0.5762], ["C", "2i", 0.3588, 0.3369, 0.7427], ["C", "2i", 0.3621, 0.3806, 0.1288], ["C", "2i", 0.3913, 0.3319, 0.6153], ["C", "2i", 0.4092, 0.395, 0.2248], ["C", "2i", 0.4178, 0.2508, 0.0853], ["C", "2i", 0.4255, 0.8412, 0.775], ["C", "2i", 0.4809, 0.8587, 0.8669], ["C", "2i", 0.4859, 0.7124, 0.7289], ["H", "2i", 0.0011, 0.4238, 0.6738], ["H", "2i", 0.0416, 0.1292, -0.0092], ["H", "2i", 0.0872, 0.2399, 0.6548], ["H", "2i", 0.2411, 0.5335, 0.5717], ["H", "2i", 0.2452, 0.3953, 0.4911], ["H", "2i", 0.266, 0.0137, 0.7808], ["H", "2i", 0.3647, 0.4492, 0.7561], ["H", "2i", 0.4105, 0.2153, 0.6035], ["H", "2i", 0.4292, 0.2557, 0.7928], ["H", "2i", 0.4959, 0.385, 0.5673], ["O", "2i", 0.0242, 0.8285, 0.9421], ["O", "2i", 0.1515, 0.1336, 0.8503], ["O", "2i", 0.3238, 0.942, 0.7286], ["S", "2i", 0.1582, 0.304, 0.8075], ["I", "2i", 0.2197, 0.5468, 0.0487], ["I", "2i", 0.2601, 0.0081, 0.4895], ["F", "2i", 0.0215, 0.2813, 0.4036], ["F", "2i", 0.107, 0.657, 0.7775], ["F", "2i", 0.185, 0.9183, 0.0888], ["F", "2i", 0.3057, 0.848, 0.2745], ["F", "2i", 0.355, 0.5151, 0.274], ["F", "2i", 0.3739, 0.2285, 0.9948], ["F", "2i", 0.4415, 0.6927, 0.6374], ["F", "2i", 0.4359, 0.9851, 0.9084]], "relaxed_in": "r²SCAN+rVV10", "starting_structure": "a measured one from the Crystallography Open Database"}, "values": {"filled_shells": {"C 2p": {"electrons_per_atom": 2.5, "centre_eV": -5.69, "lower_mark_eV": -10.1, "upper_mark_eV": -1.1}, "H 1s": {"electrons_per_atom": 0.6, "centre_eV": -5.78, "lower_mark_eV": -9.9, "upper_mark_eV": -3.0}, "O 2p": {"electrons_per_atom": 4.7, "centre_eV": -4.61, "lower_mark_eV": -9.2, "upper_mark_eV": -1.2}, "S 3p": {"electrons_per_atom": 2.8, "centre_eV": -4.6, "lower_mark_eV": -8.1, "upper_mark_eV": -0.9}, "I 5p": {"electrons_per_atom": 4.8, "centre_eV": -1.89, "lower_mark_eV": -4.9, "upper_mark_eV": -0.5}, "F 2p": {"electrons_per_atom": 5.2, "centre_eV": -6.51, "lower_mark_eV": -9.7, "upper_mark_eV": -3.8}}, "shares_within_0.3_eV_of_the_valence_band_top_percent": {"C 2p": 46, "I 5p": 31, "O 2p": 15, "F 2p": 6, "S 3p": 1, "the rest": 2}, "shares_within_0.3_eV_of_the_conduction_band_bottom_percent": {"I 5p": 31, "C 2p": 26, "F 2p": 8, "H 1s": 2, "S 3p": 1, "O 2p": 1, "the rest": 31}, "shares_of_the_highest_filled_state_percent": {"C 2p": 42, "I 5p": 38, "O 2p": 12, "F 2p": 5, "S 3p": 1, "the rest": 2}, "shares_of_the_lowest_empty_state_percent": {"C 2p": 25, "I 5p": 24, "F 2p": 8, "H 1s": 5, "S 3p": 1, "O 2p": 1, "the rest": 37}}, "ground_state": {"method": "r²SCAN+rVV10", "program": "our DFT code", "energy_above_hull_meV_per_atom": 338, "magnetic_order": "none"}, "notes_on_the_results": {"notes": ["What a shell has below the lowest energy that is counted, as in the 2s bands of N, O and F, is left out, so its count can be short. That limit may run through a band here, so the marks and centres of C 2p may depend on it."]}, "run_times": {"this_property": ["Our DFT code, r²SCAN+rVV10 single point with density of states (80 atoms, 3×3×3 k-mesh, 245-point k-mesh for the density of states): 6.4 min on 16 vCPUs (AMD EPYC)."]}}